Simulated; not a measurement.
{"formula": "Ni12Ga3Sn", "space_group": "P4/mmm", "property": "Mössbauer parameters", "of": {"nucleus": "119Sn"}, "method": {"name": "r²SCAN", "program": "dft", "known_error": "In our tests its isomer shifts missed 27 measured ones by 0.12 mm/s on average, and its splittings were typically a quarter off, and too large for tin(II)."}, "notes": ["The parameters are for atoms at rest. Velocities are for the γ ray of 23.87 keV. The splitting has the sign of eQVzz, for the excited level's tabulated quadrupole moment Q of −132 mb (Stone, IAEA, INDC(NDS)-0833, 2021).", "The hyperfine field rests on the calculated magnetic order, leaves out its orbital and dipolar parts, and isn't given as a value. At Sb in Pd₂MnSb it was 15% too large (Phys. Rev. C 13, OSTI 7362589).", "The isomer shift is against CaSnO₃ or SnO₂, from the density at the nucleus by a straight line that is fitted to the measured shifts of 27 sites. How well it ranks similar crystals hasn't been tested.", "Spin–orbit coupling is left out, which can move the gradients at and beside Sn. In our tests it moved some heavy elements' by next to nothing, and Bi's in Bi₂Se₃ by over half.", "The gradients are those of the magnetic state, whose order, uneven filling of the orbitals or slight distortion can give a site a gradient or an asymmetry that the structure's symmetry forbids."], "caution": "The crystal's structure or ground state is in some doubt; see the notes after the results.", "structure": {"cell": {"a": 3.591, "c": 14.214}, "sites": [["Ni", "1a", 0, 0, 0], ["Ni", "1b", 0, 0, 0.5], ["Ni", "2g", 0, 0, 0.2446], ["Ni", "4i", 0, 0.5, 0.1223], ["Ni", "4i", 0, 0.5, 0.3658], ["Ga", "1c", 0.5, 0.5, 0], ["Ga", "2h", 0.5, 0.5, 0.244], ["Sn", "1d", 0.5, 0.5, 0.5]], "relaxed_in": "r²SCAN", "starting_structure": "a calculated one from the Materials Project"}, "values": {"sites": {"Sn": {"isomer_shift_mm_per_s": 1.41, "quadrupole_splitting_mm_per_s": -0.17, "Vzz_1e21_V_per_m2": 2.01, "asymmetry": 0, "Vzz_axis": "along c", "contact_hyperfine_field_T": null}}}, "ground_state": {"method": "r²SCAN", "program": "dft", "energy_above_hull_meV_per_atom": 8, "magnetic_order": "ferromagnetic", "kind_of_order_is_decided_in_this_method": false}, "notes_on_the_results": {"notes": ["At Sn the calculation gives a contact hyperfine field of −0.4 T, counted as positive along the crystal's net spin moment.", "By Löwdin's projections, Sn's valence shell holds 1.45 s and 3.02 p electrons, of which the p orbital along the axis of Vzz holds 1.00 electrons, and the two across it 1.01 each on average. These counts move charge from anions to cations, so they compare only between sites with like neighbours, and to about 0.03 electron. In our tests an imbalance of under 0.2 electron followed the gradient poorly. In a few test crystals an s electron was worth about +3.6 mm/s of shift, and a p electron −0.4.", "The remaining notes are on the crystal's structure and ground state.", "The magnetic order is undecided, since the lowest states are too close to rank with confidence. DFT often gives a metal weak moments that the real one lacks, so this one's may not be real."]}, "run_times": {"this_property": ["r²SCAN single point with electric field gradients, 2 runs (16 atoms, spin-polarised): 74 s (484 k-points) and 2.2 min (972 k-points) on 16 vCPUs (Intel Xeon).", "r²SCAN single point (16 atoms, 1,352 k-points, spin-polarised): 3.2 min on 16 vCPUs (Intel Xeon).", "Together these used 1.8 vCPU-hours."]}}